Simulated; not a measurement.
{"formula": "YZr3C2S2", "space_group": "P3m1", "property": "plasma frequency and Fermi velocity", "method": {"name": "r²SCAN", "program": "The DFT code and BoltzTraP2 26.3.1", "known_error": "In our tests on 28 metals, its plasma frequencies missed the measured ones by 13% in the median and were mostly too high, most of all in the magnets Fe and FeSn, at 1.7 and 2.6 times the measured."}, "notes": ["BoltzTraP2 interpolated the bands from 1293 irreducible k-points. The sums over the Fermi surface are at 300 K, without spin–orbit coupling. The plasma frequency is Drude's, unscreened. All electrons are taken to have one mean free path λ, which isn't calculated. Correlations that make electrons heavier are left out."], "structure": {"cell": {"a": 3.48, "c": 12.427}, "sites": [["Y", "1a", 0, 0, 0], ["Zr", "1a", 0, 0, 0.3026], ["Zr", "1b", "1/3", "2/3", 0.498], ["Zr", "1b", "1/3", "2/3", 0.791], ["C", "1c", "2/3", "1/3", 0.4007], ["C", "1c", "2/3", "1/3", 0.884], ["S", "1a", 0, 0, 0.6438], ["S", "1b", "1/3", "2/3", 0.1598]], "relaxed_in": "r²SCAN", "starting_structure": "a calculated one from the Open Quantum Materials Database"}, "values": {"plasma_frequency_eV": 3.19, "rms_fermi_velocity_1e5_m_per_s": 4.11, "resistivity_times_mean_free_path_1e-16_ohm_m2": 21.2, "lowest_plasma_frequency_eV": 1.48, "highest_plasma_frequency_eV": 3.77, "resistivity_times_mean_free_path_along_best_axis_1e-16_ohm_m2": 15.8, "resistivity_times_mean_free_path_along_worst_axis_1e-16_ohm_m2": 67.2}, "ground_state": {"method": "r²SCAN", "program": "dft", "energy_above_hull_meV_per_atom": 82, "magnetic_order": "none"}, "notes_on_the_results": {"notes": ["The plasma frequency is 3.77 eV in the ab plane and 1.48 along c, with a root mean square of 3.19. On their own k-mesh, these sums have 0.38 states per eV and atom at the Fermi level.", "The resistivity times λ is 15.8 × 10⁻¹⁶ Ω m² in the ab plane and 67.2 along c, with a harmonic mean of 21.2."]}, "run_times": {"this_property": ["r²SCAN single point with band energies (8 atoms, 450 k-points, bands at 77 k-points): 27 s on 4 vCPUs (Intel Xeon).", "r²SCAN single point with band energies, 6 runs (8 atoms, 450 k-points): from 9 s (bands at 182 k-points) to 35 s (bands at 1,293 k-points) on 16 vCPUs, summing to 94 s.", "BoltzTraP2, band interpolation and Boltzmann transport, 4 runs (8 atoms, 3 bands): from 3 s (182 irreducible k-points) to 9 s (1,293 irreducible k-points) on 4 vCPUs, summing to 21 s.", "Together these used 28 vCPU-minutes."]}}